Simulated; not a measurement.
{"formula": "CuScO2", "space_group": "R-3m", "property": "Bader charges", "method": {"name": "r²SCAN, with Bader's analysis of the density", "program": "our DFT code", "known_error": "In our tests on over 100 crystals, our DFT code's and VASP's mean charges of an element differed by 0.01 e in the median, and by about 0.3 e at most, in perchlorates, where our DFT code's match a calculation with all the electrons."}, "notes": ["A Bader charge is not an oxidation state: in a salt it's usually smaller, and in an alloy it also counts how the atoms share the space.", "Our own script averages the atoms' charges, and gives any maximum of the density on a bond between two like atoms of a non-metal or metalloid to those atoms.", "The remaining notes are on the crystal's structure and ground state.", "r²SCAN binds monovalent Cu in oxides too weakly against divalent Cu and the metal, by about 0.1 eV for each Cu atom in our test against measurement. So it makes Cu₂O unstable against CuO and Cu, though the real one is stable.", "r²SCAN puts Cu's and Ag's filled d levels too high, so such a compound's gap is typically 0.8 to 1.5 eV too narrow, and can close."], "values": {"mean_charges_e": {"Cu": 0.58, "Sc": 2.09, "O": -1.34}, "mean_basin_volumes_Å3": {"Cu": 16.3, "Sc": 8.4, "O": 13.1}}, "structure": {"cell": {"a": 3.216, "c": 17.031}, "sites": [["Cu", "3a", 0, 0, 0], ["Sc", "3b", 0, 0, 0.5], ["O", "6c", 0, 0, 0.107]], "relaxed_in": "r²SCAN", "starting_structure": "a measured one from the Crystallography Open Database"}, "ground_state": {"method": "r²SCAN", "program": "our DFT code", "energy_above_hull_meV_per_atom": 12, "magnetic_order": "none"}, "run_times": {"this_property": ["Our DFT code, r²SCAN single point with Bader charges (4 atoms, 864 k-points): 3 s on 4 vCPUs (AMD EPYC)."]}}